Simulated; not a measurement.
{"formula": "Nb3Fe4B7", "space_group": "Cmcm", "property": "electric field gradients and quadrupole couplings", "method": {"name": "r²SCAN", "program": "dft", "known_error": "In our tests on 74 crystals, none a known magnet or with a U, 83 quadrupole couplings lay typically 10% from the measured ones, but small ones can be far off, and in four salts with nearly degenerate d orbitals Fe's Mössbauer splittings were mostly 1.6 to 3 times too large."}, "notes": ["The gradients are for atoms at rest. Vzz is the tensor's principal value of largest size. A coupling is the size of eQVzz/h, for the isotope's tabulated quadrupole moment Q (Stone, IAEA, INDC(NDS)-0833, 2021). A site's number counts its element's sites in the structure's order.", "The gradients are those of the magnetic state, whose order, uneven filling of the orbitals or slight distortion can give a site a gradient or an asymmetry that the structure's symmetry forbids. Where it makes a site's atoms differ, the largest is given. An NQR line leaves out the hyperfine field of that order, which would split it.", "The remaining notes are on the crystal's structure and ground state.", "r²SCAN puts the magnetic metals Cr, Fe and Co too low in energy beside many of their compounds, so one that has been made can seem unstable, most of all where that element is among its competing phases.", "r²SCAN can give a metal moments that are too large, or that the real one lacks, and can choose the wrong order."], "caution": "Some of these results are doubtful; see the notes after them.", "structure": {"cell": {"a": 3.162, "b": 18.496, "c": 9.015}, "sites": [["Nb", "4c", 0, 0.1955, 0.25], ["Nb", "8f", 0, 0.0801, 0.5526], ["Fe", "4c", 0, 0.041, 0.25], ["Fe", "4c", 0, 0.3465, 0.25], ["Fe", "8f", 0, 0.2995, 0.5021], ["B", "4c", 0, 0.4571, 0.25], ["B", "8f", 0, 0.2107, 0.6525], ["B", "8f", 0, 0.3926, 0.6499], ["B", "8f", 0, 0.4848, 0.5931]], "relaxed_in": "r²SCAN", "starting_structure": "a guess, made by putting other elements into another crystal's structure, and relaxing or resizing it with learned potentials"}, "values": {"sites": {"Nb1": {"Vzz_1e21_V_per_m2": -2.8, "asymmetry": 0.51, "isotope": "93Nb", "quadrupole_coupling_size_MHz": 21.7, "highest_NQR_line_MHz": 3.54}, "Nb2": {"Vzz_1e21_V_per_m2": 4.87, "asymmetry": 0.71, "isotope": "93Nb", "quadrupole_coupling_size_MHz": 37.7, "highest_NQR_line_MHz": 6.02}, "Fe1": {"Vzz_1e21_V_per_m2": -0.79, "asymmetry": 0.11}, "Fe2": {"Vzz_1e21_V_per_m2": 4.0, "asymmetry": 0.32}, "Fe3": {"Vzz_1e21_V_per_m2": -3.8, "asymmetry": 0.45}, "B1": {"Vzz_1e21_V_per_m2": -0.44, "asymmetry": 0.77, "Vzz_axis": "along b", "isotope": "11B", "quadrupole_coupling_size_MHz": 0.433, "highest_NQR_line_MHz": 0.237}, "B2": {"Vzz_1e21_V_per_m2": 0.39, "asymmetry": 0.48, "Vzz_axis": "at 64° to its shortest bond (to B)", "isotope": "11B", "quadrupole_coupling_size_MHz": 0.379, "highest_NQR_line_MHz": 0.196}, "B3": {"Vzz_1e21_V_per_m2": -0.23, "asymmetry": 0.87, "Vzz_axis": "at 38° to its shortest bond (to B)", "isotope": "11B", "quadrupole_coupling_size_MHz": 0.226, "highest_NQR_line_MHz": 0.126}, "B4": {"Vzz_1e21_V_per_m2": -0.04, "asymmetry": 0.02, "Vzz_axis": "at 76° to its shortest bond (to B)", "isotope": "11B", "quadrupole_coupling_size_MHz": 0.044, "highest_NQR_line_MHz": 0.022}}}, "ground_state": {"method": "r²SCAN", "program": "dft", "energy_above_hull_meV_per_atom": 28, "magnetic_order": "ferromagnetic"}, "notes_on_the_results": {"notes": ["By Löwdin's projections, B1's p orbital along the axis of Vzz holds 0.94 electrons, and the two across it 0.88 each on average; B2's p orbital along the axis of Vzz holds 0.93 electrons, and the two across it 0.96 each on average; B3's p orbital along the axis of Vzz holds 0.93 electrons, and the two across it 0.88 each on average. These counts move charge from anions to cations, so they compare only between sites with like neighbours, and to about 0.03 electron. In our tests an imbalance of under 0.2 electron followed the gradient poorly.", "At Nb1, Nb2, Fe1, Fe2 and Fe3, a coarser mesh of k-points may change the gradient by up to a quarter, or by 0.04 × 10²¹ V/m² where it is small.", "Where the asymmetry is near 1, Vzz's sign and axis say little."]}, "run_times": {"this_property": ["r²SCAN single point with electric field gradients, 2 runs (28 atoms, spin-polarised): 79 s (240 k-points) and 1.7 min (540 k-points) on 16 vCPUs (AMD EPYC).", "r²SCAN single point (28 atoms, 400 k-points, spin-polarised): 98 s on 16 vCPUs (AMD EPYC).", "Together these used 74 vCPU-minutes."]}}